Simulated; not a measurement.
{"formula": "ScAgAl", "space_group": "P-6m2", "property": "core-level shift in X-ray photoemission", "of": {"line": "Al 2p", "reference": "aluminium, in space group 225"}, "method": {"name": "r²SCAN without spin–orbit coupling, with a core electron lifted to the Fermi level on one atom in a supercell of 36 atoms, and the valence electrons relaxed (ΔSCF). Our own script subtracts the reference crystal's result", "program": "VASP 6.6.1", "known_error": "Our only tests on magnets were ten lines of Fe, Co, Ni, NiO, Co₃Sn₂S₂, CuBi₂O₄ and VN (to which r²SCAN gives moments), of which divalent Cu's lay 1.5 eV below the measured one, and the others from 0.7 below to 0.4 above, while in ionic oxides without moments most lines were about 1 eV too high."}, "notes": ["A positive shift is a higher binding energy than the reference's. The initial-state part is from the level's depth in the ground state, and the screening part is positive where the hole is screened less well than in the reference. Satellites, vibrations and surfaces are left out.", "The level's depth is from the crystal's own cell, and the screening part from two runs of the supercell with the same settings, with the hole and without. There the hole's atom is a species of its own, and the others may have softer PAW files.", "The reference was calculated at its measured structure."], "caution": "The crystal's structure or ground state is in some doubt; see the notes after the results.", "values": {"binding_energy_from_the_fermi_level_eV": 71.85, "binding_energy_shift_eV": -0.85, "initial_state_part_eV": -0.9, "screening_part_eV": 0.05, "counted_from": "the Fermi level", "reference_counted_from": "the Fermi level"}, "structure": {"cell": {"a": 4.52, "c": 3.183}, "sites": [["Sc", "1a", 0, 0, 0], ["Ag", "1d", "1/3", "2/3", 0.5], ["Al", "1f", "2/3", "1/3", 0.5]], "relaxed_in": "r²SCAN", "starting_structure": "a calculated one from the Alexandria database"}, "ground_state": {"method": "r²SCAN", "program": "our DFT code", "energy_above_hull_meV_per_atom": 23, "magnetic_order": "ferromagnetic"}, "notes_on_the_results": {"notes": ["The spins were started in the crystal's ferromagnetic order. The reference, aluminium, is calculated with no moments allowed, so any shift includes what the moments themselves do.", "The remaining notes are on the crystal's structure and ground state.", "Learned potentials relaxed some other structures of this formula and put them higher, and DFT didn't calculate them, so one may still be lower.", "DFT often gives a metal weak moments that the real one lacks, so this one's may not be real."]}, "run_times": {"this_property": ["VASP, r²SCAN ground state with its core levels, 2 runs: 12 s (1 atom, 23×23×23 k-mesh) and 82 s (3 atoms, 4,725 k-points, spin-polarised) on 16 vCPUs.", "VASP, r²SCAN ΔSCF core-level binding energy from a ground state and a core-hole run, 2 runs (4×4×4 k-mesh): 77 s (27 atoms) and 18 min (36 atoms, spin-polarised) on 16 vCPUs (AMD EPYC).", "Together these used 5.6 vCPU-hours.", "Its runs, timed or not, include those on its reference."]}}